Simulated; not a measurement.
{"formula": "GdVO4", "space_group": "I4_1/amd", "property": "relaxed structure and ground state", "method": {"name": "rVV10", "program": "VASP 6.6.1", "in_general": "The crystal is relaxed with density functional theory in VASP, a plane-wave PAW code, using rVV10, a nonlocal van der Waals functional, with spin. DFT starts from a learned potential's guess (PET-MAD or PET-OMat) where that lies near the starting structure, and from the starting structure too where the guess goes far. A few collinear magnetic orders are tried wherever a moment survives, and the relaxation keeps the starting symmetry unless such an order lowers it. All this is at 0 K, for perfectly ordered crystals, without zero-point energy, spin–orbit coupling or a Hubbard U. VASP gives the energies, forces and stresses, and our own optimiser moves the atoms and the cell, with the stress corrected for the finite cutoff."}, "values": {"volume_Å3_per_atom": 14.09, "density_g_per_cm3": 5.35, "formation_energy_eV_per_atom": -3.2, "band_gap_eV": 2.84, "least_direct_gap_eV": 2.84, "magnetic_order": "antiferromagnetic", "net_spin_moment_μB_per_formula_unit": 0.0, "largest_atomic_spin_moment_μB": 6.82}, "structure": {"origin_choice": 2, "cell": {"a": 7.261, "c": 6.412}, "sites": [["Gd", "4a", 0, 0.75, 0.125], ["V", "4b", 0, 0.25, 0.375], ["O", "16h", 0, 0.0664, 0.2032]], "relaxed_in": "rVV10", "starting_structure": "a measured one from the Crystallography Open Database", "before_relaxation": {"space_group": "I4_1/amd", "origin_choice": 2, "cell": {"a": 7.19, "c": 6.33}, "sites": [["Gd", "4a", 0, 0.75, 0.125], ["V", "4b", 0, 0.25, 0.375], ["O", "16h", 0, 0.06, 0.225]]}}, "measured": ["Measured at an unlisted temperature: a = 7.190 Å and c = 6.330 Å (Milligan and Vernon, Journal of Physical Chemistry 56, 145, 1952; COD 1527824). The relaxed volume is 3.3% larger. In the measured cell, the relaxed fractional coordinates put every atom within 0.15 Å of its measured place."], "notes_on_the_results": {"notes": ["Relaxed GdVO₄: space group I4_1/amd, 12 atoms in the primitive cell, 14.09 Å³ per atom, 5.35 g/cm³", "Neighbours: Gd has 8 O (4 at 2.35 and 4 at 2.49 Å) [distorted GdO₈ triangular dodecahedron]. V has 4 O at 1.73 Å [VO₄ tetrahedron, angles 101 to 114°]. O has 1 V at 1.73 Å and 2 Gd at 2.35 and 2.49 Å. The shortest Gd–V distance is 3.21 Å, Gd–Gd 3.97 Å and V–V 3.97 Å.", "DFT ends in this structure both from the starting structure and from a learned potential's guess.", "Formation energy: −3.200 eV per atom, from hcp Gd (space group P6_3/mmc, antiferromagnetic in rVV10, unlike the real metal), bcc V (space group Im-3m) and O₂ molecules.", "Magnetism: antiferromagnetic, with no net moment. Spins are opposed in all of the Gd–Gd pairs at 3.97 Å. The spins form alternating (110) layers, 2.6 Å apart. The moments within atomic spheres, whose radii are about 0.4 of each atom's shortest bond and so grow with it, are Gd ±6.82 μB.", "This is the lowest state found from six collinear starts. On the structure relaxed from parallel spins, rougher runs with fewer k-points give the states these energies in meV per Gd, by the share of Gd–Gd pairs that are opposed: half at 3.97 Å, half at 6.03 Å and all at 6.05 Å, −3.5; half at 3.97 Å, half at 6.03 Å and half at 6.05 Å, −2.6; 3/4 at 3.97 Å, 1/4 at 6.03 Å and half at 6.05 Å, −2.4; this order (all at 3.97 Å, all at 6.03 Å and none at 6.05 Å), −2.1; parallel, 0. With the full k-points, and relaxed only where that promised a gain, this state lies 2.1 meV per Gd below parallel spins. Relaxing this order promised next to no gain, so its structure is the one to which the parallel start relaxed. The order that is lowest in the list ends 1.4 meV per Gd above this one. The list leaves out further states, from −1.5 up.", "Band gap (rVV10): 2.84 eV, direct, at Γ."]}, "run_times": {"this_calculation": ["VASP, rVV10 single point, 8 runs (12 atoms, spin-polarised): from 53 s (3×3×3 k-mesh, light settings) to 3.7 min (108 k-points) on 16 vCPUs, summing to 17 min.", "VASP, rVV10 single point, 6 runs (24 atoms, spin-polarised): from 2.6 min (16 k-points, light settings) to 9.8 min (54 k-points) on 32 vCPUs, summing to 30 min.", "The learned potential PET-OMat, finite-difference Hessian to precondition DFT's relaxation, 2 runs (12 atoms): 7 to 8 s each on 4 vCPUs (AMD EPYC).", "VASP, rVV10 relaxation, 2 runs (12 atoms, 3×3×3 k-mesh, spin-polarised): 3.5 min (3 steps) and 5.2 min (5 steps) on 16 vCPUs.", "VASP, rVV10 single point with band energies (12 atoms, 108 k-points, bands at 64 k-points, spin-polarised): 7.1 min on 16 vCPUs (Intel Xeon).", "Together these used 24 vCPU-hours."]}}